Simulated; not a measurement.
{"formula": "KCa4(BO3)3", "space_group": "Ama2", "property": "refractive index and optical absorption", "method": {"name": "r²SCAN by independent particles, moved to HSE06's gap, without excitons, local fields, phonons or spin–orbit coupling", "program": "dft", "known_error": "In our tests on 54 crystals with direct gaps over 1.2 eV, it missed the refractive index measured below the gap by 3% on average, while Abbe numbers were about a quarter too high, and absorption near the edge was often only half the measured."}, "notes": ["The onsets share the error of HSE06's gap. In our tests on 19 crystals other than halides to which it gave over 6 eV, HSE06 missed the measured gap, mostly an edge of absorption, by 0.65 eV on average, and was usually too narrow.", "The remaining notes are on the crystal's structure and ground state.", "The gap in r²SCAN is typically 20 to 30% too narrow, by our tests."], "values": {"refractive_index_at_long_wavelengths": 1.71, "electronic_permittivity": 2.91, "refractive_index_at_589_nm": 1.72, "refractive_index_at_589_nm_by_polarisation": {"along a": 1.71, "along b": 1.71, "along c": 1.75}, "birefringence_at_long_wavelengths": 0.032, "birefringence_at_589_nm": 0.033, "abbe_number": 63, "onset_of_direct_absorption_at_1_per_μm_eV": 7.2, "onset_above_band_gap_eV": 0.71, "onset_of_direct_absorption_at_10_per_μm_eV": 7.85, "direct_absorption_at_589_nm_per_μm": 0, "efficiency_of_an_ideal_solar_cell_0.5_μm_thick_by_direct_absorption_percent": 0.0}, "structure": {"cell": {"a": 10.602, "b": 11.477, "c": 6.508}, "sites": [["K", "4b", 0.25, 0.0812, 0.0005], ["Ca", "4a", 0, 0, 0.469], ["Ca", "4b", 0.25, 0.3468, 0.2413], ["Ca", "8c", 0.0288, 0.2866, 0.6102], ["B", "4a", 0, 0, 0.8963], ["B", "4b", 0.25, 0.1211, 0.4438], ["B", "4b", 0.25, 0.3267, 0.8184], ["O", "4a", 0, 0, 0.1063], ["O", "4b", 0.25, 0.0342, 0.586], ["O", "4b", 0.25, 0.3523, 0.6134], ["O", "8c", 0.0264, 0.3983, 0.2909], ["O", "8c", 0.1376, 0.1657, 0.3636], ["O", "8c", 0.1379, 0.3087, 0.924]], "relaxed_in": "r²SCAN", "starting_structure": "a measured one from the Crystallography Open Database"}, "ground_state": {"method": "r²SCAN", "program": "dft", "energy_above_hull_meV_per_atom": 0, "magnetic_order": "none"}, "notes_on_the_results": {"notes": ["Every transition is moved up by 1.06 eV, which makes the least direct gap 6.51 eV, as in HSE06. The band gap in HSE06 is 6.49 eV, and without phonons nothing is absorbed between the two.", "The transition across r²SCAN's least direct gap, at Γ, is weak: its Kane energy 2|p|²/m is 0.11 eV, as a mean over polarisations (0.33 along a, 0.00 along b and 0.00 along c). The first transition at that point whose mean Kane energy is 1 eV or more lies 0.99 eV higher.", "Direct absorption that is under 1 per μm, but can still matter in a thick piece, begins at the least direct gap of 6.51 eV.", "Some polarisation reaches 1 per μm at 6.94 eV, and at 7.47 eV all of them do, a spread of 0.53 eV. By axis, it is first reached at 6.94 eV along a, 7.32 eV along b and 7.47 eV along c.", "Up to 14 eV, the mean ε₂, smoothed, has a peak of 4.3 at 10.0 eV."]}, "run_times": {"this_property": ["HSE06 single point with band energies (34 atoms, 18 k-points, bands at 4 k-points): 44 s on 16 vCPUs (AMD EPYC).", "r²SCAN single point with independent-particle optics, 2 runs (34 atoms, 48 k-points): 57 s (1 k-point for the optics, 100 empty bands) and 15 min (131 empty bands) on 4 vCPUs (AMD EPYC).", "Together these used 75 vCPU-minutes."]}}